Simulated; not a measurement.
{"series": "Loss of NHMe from MCl2(NHMe) as a radical, in the gas", "what_changes": "the central atom, M", "about": "These values are gathered from the members' own records, and the series may have further members that aren't given here. A pair of members is compared in the methods that have both. The methods disagree on it if two put it in opposite orders, each by more than any stated margin, and it's otherwise too close to tell if one is within that margin. Signs are counted likewise. A percentage is null where the mean size is within the margin. Agreement between methods doesn't show that they're right.", "quantities": [{"quantity": "the reaction's enthalpy at 298 K, in kJ/mol", "methods_and_checks": [{"for": ["ScCl2(NHMe)", "YCl2(NHMe)", "LaCl2(NHMe)"], "about": "Single points, in Gaussian bases, on PBE0-D3(BJ) structures, with shared vibrational and spin–orbit terms. CCSD(T) is in a triple-zeta basis, with MP2's correction to quadruple zeta. A member may never have been made. The check that follows covers only the members that are marked as within it. On 30 measured transition metals' bond enthalpies (nearly all to F, Cl or methyl, and none of them to Zr or Hf), ωB97M-V is off by a mean of 18 kJ/mol (4.8%), and passes the marks that were set beforehand."}, {"for": ["BCl2(NHMe)", "AlCl2(NHMe)", "GaCl2(NHMe)", "InCl2(NHMe)", "PCl2(NHMe)", "AsCl2(NHMe)", "SbCl2(NHMe)", "BiCl2(NHMe)"], "about": "Single points, in Gaussian bases, on PBE0-D3(BJ) structures, with shared vibrational and spin–orbit terms. CCSD(T) is in a triple-zeta basis, with MP2's correction to quadruple zeta. A member may never have been made. The check that follows covers only the members that are marked as within it. On 36 measured main-group bond enthalpies (nearly all to H, halogens or alkyls, and none of them to Ga or In), ωB97M-V is off by a mean of 10 kJ/mol (3.1%), and passes the marks that were set beforehand."}], "members": [{"member": "ScCl2(NHMe)", "ωB97M-V": 387.7, "PBE0-D3(BJ)": 383.7, "r²SCAN-D4": 382.5, "ωB97M(2)": 398.3, "CCSD(T)": 406.5}, {"member": "YCl2(NHMe)", "ωB97M-V": 393.1, "PBE0-D3(BJ)": 377.6, "r²SCAN-D4": 372.1, "ωB97M(2)": 386.5, "CCSD(T)": 393.2}, {"member": "LaCl2(NHMe)", "ωB97M-V": 393.7, "PBE0-D3(BJ)": 375.1, "r²SCAN-D4": 366.3, "ωB97M(2)": 386.2, "CCSD(T)": 384.0}, {"member": "BCl2(NHMe)", "ωB97M-V": 553.1, "PBE0-D3(BJ)": 531.2, "r²SCAN-D4": 510.1, "ωB97M(2)": 553.6, "CCSD(T)": 544.3}, {"member": "AlCl2(NHMe)", "ωB97M-V": 420.6, "PBE0-D3(BJ)": 394.2, "r²SCAN-D4": 387.2, "ωB97M(2)": 419.3, "CCSD(T)": 419.3}, {"member": "GaCl2(NHMe)", "ωB97M-V": 330.2, "PBE0-D3(BJ)": 318.0, "r²SCAN-D4": 308.1, "ωB97M(2)": 342.0, "CCSD(T)": 344.2}, {"member": "InCl2(NHMe)", "ωB97M-V": 256.5, "PBE0-D3(BJ)": 240.0, "r²SCAN-D4": 228.8, "ωB97M(2)": 263.6, "CCSD(T)": 260.2}, {"member": "PCl2(NHMe)", "ωB97M-V": 328.5, "PBE0-D3(BJ)": 311.5, "r²SCAN-D4": 297.1, "ωB97M(2)": 331.9, "CCSD(T)": 323.2}, {"member": "AsCl2(NHMe)", "ωB97M-V": 269.9, "PBE0-D3(BJ)": 262.5, "r²SCAN-D4": 251.5, "ωB97M(2)": 281.1, "CCSD(T)": 273.1}, {"member": "SbCl2(NHMe)", "ωB97M-V": 256.3, "PBE0-D3(BJ)": 248.7, "r²SCAN-D4": 239.4, "ωB97M(2)": 267.3, "CCSD(T)": 261.3}, {"member": "BiCl2(NHMe)", "ωB97M-V": 204.2, "PBE0-D3(BJ)": 201.5, "r²SCAN-D4": 194.4, "ωB97M(2)": 216.4, "CCSD(T)": 213.3}], "agreement": {"margin": 4.0, "all methods": {"on_each_member's_sign": {"agree": 11, "disagree": 0}, "on_each_pair's_order": {"agree": 50, "disagree": 2, "too_close_to_tell": 3}}, "PBE0-D3(BJ) against ωB97M-V": {"on_each_member's_sign": {"agree": 11, "disagree": 0}, "on_each_pair's_order": {"agree": 50, "disagree": 2, "too_close_to_tell": 3}, "mean_difference": -13.6, "mean_absolute_difference_as_percent_of_the_mean_size": 3.9, "mean_absolute_difference_in_changes_between_members_as_percent_of_their_mean_size": 7.9}, "r²SCAN-D4 against ωB97M-V": {"on_each_member's_sign": {"agree": 11, "disagree": 0}, "on_each_pair's_order": {"agree": 50, "disagree": 2, "too_close_to_tell": 3}, "mean_difference": -23.3, "mean_absolute_difference_as_percent_of_the_mean_size": 6.8, "mean_absolute_difference_in_changes_between_members_as_percent_of_their_mean_size": 11.3}, "ωB97M(2) against ωB97M-V": {"on_each_member's_sign": {"agree": 11, "disagree": 0}, "on_each_pair's_order": {"agree": 50, "disagree": 2, "too_close_to_tell": 3}, "mean_difference": 4.76, "mean_absolute_difference_as_percent_of_the_mean_size": 2.2, "mean_absolute_difference_in_changes_between_members_as_percent_of_their_mean_size": 7.6}, "CCSD(T) against ωB97M-V": {"on_each_member's_sign": {"agree": 11, "disagree": 0}, "on_each_pair's_order": {"agree": 50, "disagree": 2, "too_close_to_tell": 3}, "mean_difference": 2.62, "mean_absolute_difference_as_percent_of_the_mean_size": 2.1, "mean_absolute_difference_in_changes_between_members_as_percent_of_their_mean_size": 9.4}}}, {"quantity": "the length of the bond that breaks, in Å", "methods_and_checks": ["Relaxed in PBE0-D3(BJ), in the DFT code. On 33 measured gas-phase bond lengths, PBE0-D3(BJ) is off by a mean of 0.009 Å (0.5%), and passes the marks that were set beforehand."], "members": [{"member": "ScCl2(NHMe)", "PBE0-D3(BJ)": 1.935}, {"member": "YCl2(NHMe)", "PBE0-D3(BJ)": 2.091}, {"member": "LaCl2(NHMe)", "PBE0-D3(BJ)": 2.198}, {"member": "BCl2(NHMe)", "PBE0-D3(BJ)": 1.383}, {"member": "AlCl2(NHMe)", "PBE0-D3(BJ)": 1.747}, {"member": "GaCl2(NHMe)", "PBE0-D3(BJ)": 1.781}, {"member": "InCl2(NHMe)", "PBE0-D3(BJ)": 1.987}, {"member": "PCl2(NHMe)", "PBE0-D3(BJ)": 1.654}, {"member": "AsCl2(NHMe)", "PBE0-D3(BJ)": 1.802}, {"member": "SbCl2(NHMe)", "PBE0-D3(BJ)": 1.988}, {"member": "BiCl2(NHMe)", "PBE0-D3(BJ)": 2.098}]}]}